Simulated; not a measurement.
{"formula": "GaTa(PO4)2(SO4)", "space_group": "Cc", "property": "refractive index and optical absorption", "method": {"name": "r²SCAN by independent particles, moved to HSE06's gap, without excitons, local fields, phonons or spin–orbit coupling", "program": "dft", "known_error": "In our tests on 54 crystals with direct gaps over 1.2 eV, it missed the refractive index measured below the gap by 3% on average, while Abbe numbers were about a quarter too high, and absorption near the edge was often only half the measured."}, "notes": ["The onsets share the error of HSE06's gap. In our tests on 35 oxides of early transition metals to which it gave over 4 eV, HSE06's gap was always wider than the measured one, mostly an edge of absorption, by 1.0 eV on average.", "Coordinates of k are in the reciprocal axes of the conventional cell.", "The remaining notes are on the crystal's structure and ground state.", "In a wide-gap oxide of Ti, V, Nb, Ta, Mo or W, the gap in r²SCAN is typically 0 to 15% below the measured edge of absorption, by our tests."], "values": {"refractive_index_at_long_wavelengths": 1.68, "electronic_permittivity": 2.82, "refractive_index_at_589_nm": 1.7, "refractive_index_at_589_nm_by_polarisation": {"at 4° from c": 1.69, "along b": 1.7, "nearly perpendicular to the bc plane": 1.72}, "birefringence_at_long_wavelengths": 0.026, "birefringence_at_589_nm": 0.03, "abbe_number": 40, "onset_of_direct_absorption_at_1_per_μm_eV": 5.26, "onset_above_band_gap_eV": 0.08, "onset_of_direct_absorption_at_10_per_μm_eV": 5.54, "direct_absorption_at_589_nm_per_μm": 0, "efficiency_of_an_ideal_solar_cell_0.5_μm_thick_by_direct_absorption_percent": 0.0}, "structure": {"cell": {"a": 14.775, "b": 8.542, "c": 8.824, "beta": 124.33}, "sites": [["Ga", "4a", -0.0072, 0.2483, -0.0009], ["Ta", "4a", 0.215, 0.2583, 0.6424], ["P", "4a", 0.0943, 0.4707, 0.8118], ["P", "4a", 0.4628, 0.408, 0.8044], ["S", "4a", 0.2521, 0.1069, 0.3246], ["O", "4a", 0.0398, 0.3662, 0.8717], ["O", "4a", 0.0169, 0.4281, 0.1505], ["O", "4a", 0.0699, 0.1697, 0.4669], ["O", "4a", 0.1487, 0.1712, 0.1773], ["O", "4a", 0.1832, 0.4263, 0.4755], ["O", "4a", 0.1653, 0.369, 0.7677], ["O", "4a", 0.2683, 0.1278, 0.5055], ["O", "4a", 0.2526, 0.0671, 0.8027], ["O", "4a", 0.3408, 0.1749, 0.3207], ["O", "4a", 0.3662, 0.3262, 0.8005], ["O", "4a", 0.4633, 0.4199, 0.3367], ["O", "4a", 0.448, 0.3764, 0.6239]], "relaxed_in": "r²SCAN", "starting_structure": "a calculated one from the Materials Project"}, "ground_state": {"method": "r²SCAN", "program": "dft", "energy_above_hull_meV_per_atom": 10, "magnetic_order": "none"}, "notes_on_the_results": {"notes": ["Every transition is moved up by 1.16 eV, which makes the least direct gap 5.18 eV, as in HSE06. That is also its band gap.", "The transition across r²SCAN's least direct gap, at the zone-boundary point k = (1, 0, 0), is weak: its Kane energy 2|p|²/m is 0.07 eV, as a mean over polarisations. The first transition at that point whose mean Kane energy is 1 eV or more lies 1.17 eV higher.", "Some polarisation reaches 1 per μm at 5.19 eV, and at 5.39 eV all of them do, a spread of 0.20 eV. The first polarisation lies at 13° from c and the last at 55° from c, 69° apart.", "Up to 12 eV, the mean ε₂, smoothed by 0.1 eV, has peaks of 2.6 at 6.2 eV and 1.3 at 8.3 eV."]}, "run_times": {"this_property": ["HSE06 single point with band energies (34 atoms, 16 k-points, bands at 4 k-points): 60 s on 16 vCPUs (AMD EPYC).", "r²SCAN single point with independent-particle optics (34 atoms, 48 k-points, 224 bands, k·p interpolation between the k-points): 57 s on 16 vCPUs (AMD EPYC).", "r²SCAN single point with independent-particle optics (34 atoms, 48 k-points, 1 k-point for the optics, 68 empty bands): 39 s on 16 vCPUs (AMD EPYC).", "Together these used 42 vCPU-minutes."]}}